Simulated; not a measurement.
{"material": "Ta₂C on InAlAs₂(001)", "family": "metallic compounds on III–V and II–VI semiconductors", "design": {"semiconductor": "InAlAs2", "face": "(001)", "contact": "Ta2C"}, "name": "Ta₂C on InAlAs₂(001)", "semiconductor": "InAlAs2", "semiconductor_face": "(001)", "contact": "Ta2C", "contact_structure": "relaxed from COD 8101059", "contact_space_group": "P-3m1", "spin": "none, so any magnetic order is left out", "terminating_element": null, "segregated_element": null, "method": "Periodic cells of alternating semiconductor and contact, each with two interfaces and its own orientation of the contact, which takes the strain. The learned potential PET-MAD chose each cell's endings and arrangement. Our DFT code then relaxed all but the semiconductor's middle in r²SCAN (PAW, 480 eV). A barrier joins r²SCAN's Fermi level to the bulk's HSE06 band edges through the electrostatic potential in that middle, with spin–orbit coupling in the valence edge. It and the interface energy are means of the cell's two interfaces. The interface energy is against the bulk semiconductor and the strained contact, whose strain energy is the learned potential's, at the chemical potentials given, and against the pure element for any added atoms. A relaxation has settled once its forces are under 0.12 eV/Å and the next step promises under 0.03 eV, or once they are under 0.35 eV/Å and two steps have gained under 0.03 eV.", "check_against_measurements": {"summary": "This method failed its comparison with measurements on such contacts. Against 47 published barriers of cleanly laid contacts on III–V crystals, nearly all pure metals and two on an antimony-covered face, it was 0.30 eV off (root mean square), and 0.19 eV too low on average. The difference between two contacts on one crystal was 0.22 eV off, which is worse than the 0.17 eV of predicting none, though the difference between two semiconductors under one metal did beat that. These compounds, the ordered alloys and interface energies are unchecked. So these values are this method's, and aren't known to be a real contact's.", "properties": {}}, "notes": ["arsenic's chemical potential is against its layers as r²SCAN relaxed them, which lie much further apart than in grey arsenic", "every interface is clean and at 0 K; the search lets the outer 3 to 4 Å of each crystal mix, which for a reactive metal can take up most or all of the contact, as that may be only 11 Å thick", "the search is short and can miss the lowest arrangement, and the barriers have no image lowering or band bending", "the k-mesh is shifted to leave out the zone's centre, so states at a band's very edge aren't sampled; a negative barrier means that the Fermi level lies in the band, and its size is rough", "VASP supplied the band edges' small steps from the k-mesh to the true extrema, and the spin–orbit shift", "InAlAs₂ is an ordered crystal, which stands for the alloy with equal parts"], "caution": "Some of these results are doubtful; see the notes after them.", "electron_barrier_eV": 0.56, "hole_barrier_eV": 0.8, "hse06_band_gap_eV": 1.36, "interface_energy_J_per_m2": 1.39, "values_are": "means over the cells", "cells_without_a_result": 0, "barrier_standard_error_eV": 0.13, "barrier_standard_error_is": "from the difference between a cell's two interfaces", "chemical_potentials_against_the_elements_eV": {"In": -0.66, "Al": -0.66, "As": -0.33, "Ta": -0.55, "C": -1.1}, "cells": [{"contact_face": "(10-11)", "contact_strains_percent": [2.1, -3.4], "area_angstrom2": 51.8, "formula": "C16Al16As32In12Ta36", "electron_barrier_eV": 0.65, "hole_barrier_eV": 0.71, "interface_energy_J_per_m2": 1.39, "rough_electron_barriers_at_the_semiconductors_upper_and_lower_faces_from_the_field_in_its_middle_eV": [1.01, 0.3], "k_mesh": [6, 4, 1], "largest_force_eV_per_angstrom": 0.101, "relaxation_settled": true, "thickest_mixed_layer_angstrom": 0.0, "contact_atoms": 52, "contact_atoms_over_3.6_angstrom_from_the_semiconductors": 36, "structure_from_the_learned_potential": {"lattice_angstrom": [[4.156, 4.156, 0.0], [-8.311, 4.156, 0.0], [3.156, -2.734, 42.413]], "species": ["Ta", "Ta", "Ta", "Ta", "Ta", "Ta", "C", "C", "C", "Ta", "Ta", "Ta", "Ta", "Ta", "Ta", "As", "As", "As", "Al", "As", "Al", "Al", "Al", "As", "As", "As", "In", "In", "In", "As", "As", "As", "Al", "Al", "Al", "As", "As", "As", "In", "In", "In", "As", "As", "As", "Al", "Al", "Al", "As", "As", "As", "In", "In", "In", "As", "As", "As", "Al", "Al", "Al", "As", "As", "As", "In", "In", "In", "As", "As", "As", "Al", "Al", "Al", "As", "As", "As", "As", "Ta", "Ta", "Ta", "C", "Ta", "Ta", "Ta", "C", "C", "C", "Ta", "Ta", "Ta", "Ta", "Ta", "Ta", "C", "C", "C", "Ta", "Ta", "Ta", "Ta", "Ta", "Ta", "C", "C", "C", "Ta", "Ta", "Ta", "Ta", "Ta", "Ta", "C", "C", "C"], "cartesian_positions_angstrom": [[-1.936, 6.334, -17.872], [-4.715, 7.74, -17.865], [0.838, 4.951, -17.858], [-0.72, 2.454, -17.529], [-6.272, 5.206, -17.516], [-3.502, 3.809, -17.468], [2.554, 4.886, -16.51], [-3.015, 7.653, -16.474], [-0.246, 6.234, -16.468], [-4.031, 5.941, -15.637], [-1.192, 4.507, -15.557], [1.586, 3.214, -15.481], [-2.652, 1.99, -15.143], [0.089, 0.696, -15.105], [-5.526, 3.3, -15.106], [-5.801, 5.594, -13.707], [-0.51, 2.853, -13.676], [-2.602, 5.604, -13.507], [2.582, 4.217, -13.074], [-3.929, 2.278, -12.973], [-7.257, 3.794, -12.675], [-3.975, 4.332, -11.691], [-0.189, 4.343, -11.687], [2.035, 4.164, -10.637], [-6.135, 4.122, -10.491], [-2.078, 4.203, -10.213], [2.047, 2.094, -8.98], [-2.066, 2.001, -8.855], [-2.073, 6.33, -8.736], [-4.12, 2.074, -7.223], [-4.226, 6.253, -7.277], [0.029, 2.065, -7.289], [-4.156, 4.156, -5.901], [0.0, 0.0, -5.901], [0.0, 4.156, -5.901], [-6.233, 4.156, -4.554], [2.078, 4.156, -4.554], [-2.078, 4.156, -4.554], [-2.078, 6.233, -2.951], [-6.233, 6.233, -2.951], [-2.078, 2.078, -2.951], [-4.156, 2.078, -1.348], [-4.156, 6.233, -1.348], [0.0, 2.078, -1.348], [-4.156, 4.156, 0.0], [0.0, 0.0, 0.0], [0.0, 4.156, 0.0], [-6.233, 4.156, 1.348], [2.078, 4.156, 1.348], [-2.078, 4.156, 1.348], [-2.078, 6.233, 2.951], [-6.233, 6.233, 2.951], [-2.078, 2.078, 2.951], [-4.156, 2.078, 4.554], [-4.156, 6.233, 4.554], [0.0, 2.078, 4.554], [-4.156, 4.156, 5.901], [0.0, 0.0, 5.901], [0.0, 4.156, 5.901], [-6.249, 4.245, 7.281], [2.095, 4.097, 7.261], [-2.082, 4.159, 7.21], [-1.861, 2.072, 8.774], [-2.128, 6.264, 8.77], [1.964, 2.114, 9.042], [0.068, 6.102, 10.138], [-4.101, 6.064, 10.528], [-0.088, 1.846, 10.665], [-0.045, 4.106, 11.544], [-4.14, 3.84, 11.611], [-4.184, 6.938, 12.84], [1.87, 4.087, 13.086], [-1.472, 5.545, 13.114], [-5.714, 4.493, 13.46], [-2.71, 3.056, 13.549], [-0.416, 3.846, 14.942], [-3.309, 5.249, 15.009], [2.215, 2.438, 15.06], [0.108, 1.799, 15.083], [-7.553, 4.02, 15.294], [-1.961, 1.312, 15.301], [-4.809, 2.71, 15.304], [-1.574, 5.143, 16.317], [-4.369, 6.524, 16.385], [1.247, 3.848, 16.402], [0.293, 2.082, 17.364], [-2.475, 3.444, 17.364], [-5.263, 4.791, 17.381], [0.118, 5.11, 17.686], [-2.65, 6.463, 17.709], [2.911, 3.701, 17.735], [-0.795, 3.377, 18.731], [-3.564, 4.742, 18.737], [-6.335, 6.133, 18.742], [-1.71, 1.644, 19.755], [-4.484, 3.022, 19.76], [-7.259, 4.41, 19.756], [0.889, 3.305, 20.114], [-1.874, 4.683, 20.115], [-4.646, 6.063, 20.121], [-2.789, 2.956, 21.133], [-5.568, 4.342, 21.13], [-0.026, 1.574, 21.134], [0.444, 5.384, 22.142], [-2.325, 6.769, 22.144], [3.216, 3.999, 22.153], [-1.106, 2.884, 22.514], [-3.874, 4.278, 22.502], [-6.652, 5.66, 22.505], [-4.785, 2.556, 23.52], [-7.56, 3.938, 23.528], [-2.021, 1.162, 23.535]]}, "structure_relaxed_in_r2scan": {"lattice_angstrom": [[4.156, 4.156, 0.0], [-8.311, 4.156, 0.0], [3.073, -2.714, 42.419]], "species": ["Ta", "Ta", "Ta", "Ta", "Ta", "Ta", "C", "C", "C", "Ta", "Ta", "Ta", "Ta", "Ta", "Ta", "As", "As", "As", "Al", "As", "Al", "Al", "Al", "As", "As", "As", "In", "In", "In", "As", "As", "As", "Al", "Al", "Al", "As", "As", "As", "In", "In", "In", "As", "As", "As", "Al", "Al", "Al", "As", "As", "As", "In", "In", "In", "As", "As", "As", "Al", "Al", "Al", "As", "As", "As", "In", "In", "In", "As", "As", "As", "Al", "Al", "Al", "As", "As", "As", "As", "Ta", "Ta", "Ta", "C", "Ta", "Ta", "Ta", "C", "C", "C", "Ta", "Ta", "Ta", "Ta", "Ta", "Ta", "C", "C", "C", "Ta", "Ta", "Ta", "Ta", "Ta", "Ta", "C", "C", "C", "Ta", "Ta", "Ta", "Ta", "Ta", "Ta", "C", "C", "C"], "cartesian_positions_angstrom": [[-1.96, 6.338, -17.901], [-4.728, 7.73, -17.897], [0.821, 4.964, -17.896], [-0.703, 2.409, -17.531], [-6.264, 5.165, -17.505], [-3.482, 3.768, -17.477], [2.532, 4.864, -16.528], [-3.023, 7.626, -16.506], [-0.262, 6.213, -16.49], [-4.07, 5.926, -15.67], [-1.256, 4.499, -15.616], [1.514, 3.203, -15.53], [-2.675, 1.953, -15.115], [0.084, 0.642, -15.145], [-5.513, 3.239, -15.094], [-5.834, 5.577, -13.765], [-0.503, 2.882, -13.733], [-2.67, 5.588, -13.55], [2.61, 4.333, -13.032], [-3.895, 2.23, -12.907], [-7.24, 3.781, -12.707], [-3.936, 4.303, -11.678], [-0.226, 4.292, -11.682], [1.984, 4.168, -10.616], [-6.116, 4.14, -10.518], [-2.078, 4.215, -10.168], [2.059, 2.095, -8.978], [-2.069, 1.998, -8.843], [-2.05, 6.365, -8.733], [-4.113, 2.077, -7.208], [-4.213, 6.253, -7.274], [0.034, 2.064, -7.282], [-4.156, 4.156, -5.901], [0.0, 0.0, -5.901], [0.0, 4.156, -5.901], [-6.233, 4.156, -4.554], [2.078, 4.156, -4.554], [-2.078, 4.156, -4.554], [-2.078, 6.233, -2.951], [-6.233, 6.233, -2.951], [-2.078, 2.078, -2.951], [-4.156, 2.078, -1.348], [-4.156, 6.233, -1.348], [0.0, 2.078, -1.348], [-4.156, 4.156, 0.0], [0.0, 0.0, 0.0], [0.0, 4.156, 0.0], [-6.233, 4.156, 1.348], [2.078, 4.156, 1.348], [-2.078, 4.156, 1.348], [-2.078, 6.233, 2.951], [-6.233, 6.233, 2.951], [-2.078, 2.078, 2.951], [-4.156, 2.078, 4.554], [-4.156, 6.233, 4.554], [0.0, 2.078, 4.554], [-4.156, 4.156, 5.901], [0.0, 0.0, 5.901], [0.0, 4.156, 5.901], [-6.247, 4.253, 7.265], [2.097, 4.102, 7.254], [-2.08, 4.172, 7.204], [-1.862, 2.083, 8.761], [-2.111, 6.279, 8.758], [1.977, 2.115, 9.03], [0.073, 6.136, 10.137], [-4.095, 6.055, 10.512], [-0.075, 1.868, 10.644], [-0.01, 4.124, 11.516], [-4.081, 3.858, 11.638], [-4.261, 6.931, 12.817], [1.897, 4.11, 13.046], [-1.48, 5.54, 13.114], [-5.592, 4.46, 13.558], [-2.664, 3.045, 13.608], [-0.445, 3.828, 14.935], [-3.316, 5.278, 14.999], [2.224, 2.462, 15.069], [0.136, 1.808, 15.04], [-7.452, 4.054, 15.411], [-1.902, 1.265, 15.318], [-4.71, 2.616, 15.32], [-1.575, 5.114, 16.343], [-4.341, 6.528, 16.406], [1.245, 3.823, 16.422], [0.285, 2.09, 17.369], [-2.491, 3.424, 17.339], [-5.276, 4.795, 17.372], [0.124, 5.06, 17.731], [-2.629, 6.408, 17.739], [2.93, 3.671, 17.759], [-0.804, 3.365, 18.747], [-3.574, 4.721, 18.742], [-6.339, 6.13, 18.757], [-1.752, 1.664, 19.744], [-4.523, 3.033, 19.745], [-7.297, 4.421, 19.745], [0.886, 3.268, 20.144], [-1.885, 4.642, 20.148], [-4.657, 6.023, 20.148], [-2.829, 2.948, 21.141], [-5.6, 4.334, 21.13], [-0.061, 1.567, 21.135], [0.375, 5.411, 22.131], [-2.4, 6.8, 22.128], [3.14, 4.024, 22.129], [-1.141, 2.852, 22.545], [-3.907, 4.246, 22.527], [-6.683, 5.625, 22.528], [-4.854, 2.546, 23.509], [-7.635, 3.938, 23.514], [-2.089, 1.159, 23.526]]}}, {"contact_face": "(0001)", "contact_strains_percent": [5.1, -1.9], "area_angstrom2": 103.6, "formula": "C36Al31As62In24Ta72", "electron_barrier_eV": 0.52, "hole_barrier_eV": 0.84, "interface_energy_J_per_m2": 1.17, "rough_electron_barriers_at_the_semiconductors_upper_and_lower_faces_from_the_field_in_its_middle_eV": [0.37, 0.66], "k_mesh": [4, 2, 1], "largest_force_eV_per_angstrom": 0.115, "relaxation_settled": true, "thickest_mixed_layer_angstrom": 0.0, "contact_atoms": 108, "contact_atoms_over_3.6_angstrom_from_the_semiconductors": 69, "structure_from_the_learned_potential": {"lattice_angstrom": [[4.156, 8.311, 0.0], [-8.311, 8.311, 0.0], [1.458, 1.986, 42.324]], "species": ["Ta", "Ta", "Ta", "Ta", "Ta", "Ta", "Ta", "Ta", "Ta", "Ta", "Ta", "Ta", "C", "C", "C", "C", "C", "C", "C", "C", "C", "C", "C", "C", "Ta", "Ta", "Ta", "Ta", "Ta", "Ta", "Ta", "Ta", "Ta", "Ta", "Ta", "Ta", "As", "As", "As", "As", "As", "As", "As", "Al", "Al", "Al", "Al", "Al", "Al", "As", "As", "As", "As", "As", "As", "In", "In", "In", "In", "In", "In", "As", "As", "As", "As", "As", "As", "Al", "Al", "Al", "Al", "Al", "Al", "As", "As", "As", "As", "As", "As", "In", "In", "In", "In", "In", "In", "As", "As", "As", "As", "As", "As", "Al", "Al", "Al", "Al", "Al", "Al", "As", "As", "As", "As", "As", "As", "In", "In", "In", "In", "In", "In", "As", "As", "As", "As", "As", "As", "Al", "Al", "Al", "Al", "Al", "Al", "As", "As", "As", "As", "As", "As", "In", "In", "In", "In", "In", "In", "As", "As", "As", "As", "As", "As", "Al", "Al", "Al", "Al", "Al", "Al", "Al", "As", "As", "As", "As", "As", "As", "As", "Ta", "Ta", "Ta", "Ta", "Ta", "Ta", "Ta", "Ta", "Ta", "Ta", "Ta", "Ta", "C", "C", "C", "C", "C", "C", "C", "C", "C", "C", "C", "C", "Ta", "Ta", "Ta", "Ta", "Ta", "Ta", "Ta", "Ta", "Ta", "Ta", "Ta", "Ta", "Ta", "Ta", "Ta", "Ta", "Ta", "Ta", "Ta", "Ta", "Ta", "Ta", "Ta", "Ta", "C", "C", "C", "C", "C", "C", "C", "C", "C", "C", "C", "C", "Ta", "Ta", "Ta", "Ta", "Ta", "Ta", "Ta", "Ta", "Ta", "Ta", "Ta", "Ta"], "cartesian_positions_angstrom": [[-3.409, 4.07, -17.425], [-0.304, 4.076, -17.412], [-2.034, 6.87, -17.382], [-0.639, 9.614, -17.38], [-3.777, 9.625, -17.375], [-2.376, 12.407, -17.374], [-5.506, 12.409, -17.371], [1.084, 6.871, -17.361], [-5.147, 6.863, -17.36], [-6.887, 9.605, -17.338], [-4.111, 15.169, -17.333], [2.465, 9.606, -17.333], [-1.916, 4.995, -16.244], [-5.007, 5.03, -16.174], [1.172, 5.033, -16.169], [-2.256, 10.56, -16.153], [-3.993, 13.346, -16.144], [0.87, 10.546, -16.134], [-5.38, 10.559, -16.129], [-3.63, 7.764, -16.124], [-0.543, 7.773, -16.12], [-0.191, 2.245, -16.116], [-6.745, 7.756, -16.074], [2.572, 7.758, -16.066], [-0.697, 11.498, -15.002], [-3.872, 11.51, -14.984], [-0.433, 5.881, -14.98], [-3.486, 5.864, -14.963], [1.305, 3.194, -14.963], [-2.148, 8.792, -14.939], [-1.781, 3.216, -14.926], [2.697, 5.907, -14.878], [-5.208, 8.714, -14.87], [-2.461, 14.234, -14.875], [-0.056, 0.372, -14.855], [0.939, 8.705, -14.846], [-6.773, 9.901, -13.024], [2.482, 9.842, -13.014], [-4.856, 6.691, -12.984], [-0.738, 9.93, -12.975], [-3.656, 9.946, -12.972], [0.908, 6.615, -12.955], [-4.054, 14.985, -12.947], [-0.143, 4.266, -12.478], [-4.182, 4.265, -12.373], [-4.176, 12.558, -12.262], [0.035, 0.281, -11.469], [0.185, 8.332, -11.387], [-4.223, 8.304, -11.274], [-2.122, 4.194, -10.82], [2.004, 4.143, -10.813], [-2.086, 12.486, -10.756], [-2.011, 8.145, -10.23], [2.188, 8.353, -10.04], [-6.279, 8.34, -10.027], [-2.072, 10.481, -8.972], [2.084, 6.017, -8.888], [-2.105, 14.339, -8.845], [-2.083, 2.333, -8.838], [-6.22, 10.638, -8.828], [-2.089, 5.993, -8.817], [-0.031, 10.434, -7.277], [-4.174, 6.189, -7.242], [-4.112, 10.43, -7.273], [-4.174, 14.499, -7.242], [0.002, 2.142, -7.242], [0.013, 6.186, -7.255], [0.0, 12.467, -5.901], [-4.156, 8.311, -5.901], [-4.156, 12.467, -5.901], [0.0, 0.0, -5.901], [0.0, 4.156, -5.901], [0.0, 8.311, -5.901], [-2.078, 12.467, -4.554], [-6.233, 8.311, -4.554], [-6.233, 12.467, -4.554], [2.078, 8.311, -4.554], [-2.078, 4.156, -4.554], [-2.078, 8.311, -4.554], [-2.078, 10.389, -2.951], [-6.233, 6.233, -2.951], [-6.233, 10.389, -2.951], [2.078, 6.233, -2.951], [2.078, 10.389, -2.951], [-2.078, 6.233, -2.951], [0.0, 10.389, -1.348], [-4.156, 6.233, -1.348], [-4.156, 10.389, -1.348], [-4.156, 14.545, -1.348], [0.0, 2.078, -1.348], [0.0, 6.233, -1.348], [0.0, 12.467, 0.0], [-4.156, 8.311, 0.0], [-4.156, 12.467, 0.0], [0.0, 0.0, 0.0], [0.0, 4.156, 0.0], [0.0, 8.311, 0.0], [-2.078, 12.467, 1.348], [-6.233, 8.311, 1.348], [-6.233, 12.467, 1.348], [2.078, 8.311, 1.348], [-2.078, 4.156, 1.348], [-2.078, 8.311, 1.348], [-2.078, 10.389, 2.951], [-6.233, 6.233, 2.951], [-6.233, 10.389, 2.951], [2.078, 6.233, 2.951], [2.078, 10.389, 2.951], [-2.078, 6.233, 2.951], [0.0, 10.389, 4.554], [-4.156, 6.233, 4.554], [-4.156, 10.389, 4.554], [-4.156, 14.545, 4.554], [0.0, 2.078, 4.554], [0.0, 6.233, 4.554], [0.0, 12.467, 5.901], [-4.156, 8.311, 5.901], [-4.156, 12.467, 5.901], [0.0, 0.0, 5.901], [0.0, 4.156, 5.901], [0.0, 8.311, 5.901], [-2.107, 12.567, 7.278], [-6.229, 8.299, 7.342], [-6.219, 12.474, 7.317], [2.097, 8.253, 7.174], [-2.069, 4.079, 7.195], [-2.107, 8.357, 7.252], [-2.227, 6.177, 8.684], [-1.945, 1.974, 8.754], [-2.039, 10.484, 8.823], [2.172, 6.297, 8.888], [-6.127, 10.397, 8.953], [-2.315, 14.572, 9.045], [-0.122, 6.362, 10.174], [0.141, 10.322, 10.271], [-4.199, 5.934, 10.403], [0.038, 2.033, 10.539], [-4.012, 10.316, 10.609], [-4.336, 14.421, 10.727], [-0.01, 4.32, 11.39], [-3.974, 8.062, 11.516], [-0.332, 8.332, 11.61], [-3.888, 3.906, 11.826], [-4.318, 15.612, 12.922], [-4.012, 11.264, 12.922], [-0.018, 1.758, 12.99], [-1.798, 4.249, 13.124], [-2.212, 7.705, 13.183], [1.656, 4.178, 13.204], [-2.673, 13.46, 13.229], [1.305, 7.746, 13.228], [-5.607, 8.025, 13.25], [-1.011, 10.736, 13.281], [-0.6, 8.797, 15.073], [-3.795, 8.818, 15.128], [0.738, 11.599, 15.127], [-2.013, 5.998, 15.129], [-5.217, 6.058, 15.163], [1.154, 5.976, 15.164], [-0.263, 3.272, 15.165], [2.575, 8.773, 15.171], [-6.947, 8.799, 15.221], [-2.435, 11.6, 15.23], [-5.51, 11.537, 15.284], [-4.11, 14.29, 15.303], [0.896, 9.736, 16.317], [-3.629, 6.968, 16.329], [-0.496, 6.937, 16.325], [-2.244, 9.711, 16.345], [-0.861, 12.494, 16.369], [-1.896, 4.178, 16.404], [-6.764, 6.953, 16.414], [-5.387, 9.705, 16.424], [2.583, 6.966, 16.423], [-0.177, 1.442, 16.472], [1.216, 4.167, 16.479], [-4.014, 12.477, 16.489], [-2.115, 7.883, 17.573], [-3.51, 5.122, 17.582], [-0.74, 10.636, 17.59], [0.974, 7.893, 17.6], [-5.236, 7.872, 17.622], [-1.798, 2.339, 17.614], [-0.401, 5.116, 17.62], [-3.848, 10.615, 17.654], [-2.46, 13.402, 17.662], [-4.222, 16.186, 17.676], [-6.985, 10.634, 17.683], [-5.608, 13.419, 17.688], [-0.602, 8.823, 20.034], [1.125, 6.054, 20.058], [-5.453, 11.586, 20.077], [-3.721, 8.816, 20.052], [-1.989, 6.053, 20.035], [-0.261, 3.28, 20.061], [-6.84, 8.818, 20.074], [-5.104, 6.048, 20.054], [0.781, 11.592, 20.039], [2.512, 8.823, 20.058], [-4.069, 14.361, 20.076], [-2.335, 11.585, 20.058], [-2.217, 9.742, 21.285], [-0.49, 6.978, 21.279], [1.241, 4.201, 21.301], [-5.336, 9.741, 21.305], [-3.603, 6.974, 21.284], [-1.876, 4.204, 21.282], [-0.144, 1.434, 21.303], [-6.719, 6.975, 21.303], [-0.83, 12.513, 21.286], [0.895, 9.749, 21.283], [2.626, 6.977, 21.299], [-3.949, 12.51, 21.304], [-0.715, 10.669, 22.52], [1.012, 7.9, 22.52], [-5.567, 13.435, 22.533], [-3.831, 10.666, 22.535], [-2.1, 7.899, 22.514], [-0.371, 5.125, 22.519], [-6.954, 10.664, 22.546], [-5.216, 7.898, 22.534], [-3.482, 5.125, 22.515], [-1.759, 2.357, 22.529], [-4.183, 16.21, 22.54], [-2.444, 13.437, 22.529]]}, "structure_relaxed_in_r2scan": {"lattice_angstrom": [[4.156, 8.311, 0.0], [-8.311, 8.311, 0.0], [1.596, 2.042, 42.352]], "species": ["Ta", "Ta", "Ta", "Ta", "Ta", "Ta", "Ta", "Ta", "Ta", "Ta", "Ta", "Ta", "C", "C", "C", "C", "C", "C", "C", "C", "C", "C", "C", "C", "Ta", "Ta", "Ta", "Ta", "Ta", "Ta", "Ta", "Ta", "Ta", "Ta", "Ta", "Ta", "As", "As", "As", "As", "As", "As", "As", "Al", "Al", "Al", "Al", "Al", "Al", "As", "As", "As", "As", "As", "As", "In", "In", "In", "In", "In", "In", "As", "As", "As", "As", "As", "As", "Al", "Al", "Al", "Al", "Al", "Al", "As", "As", "As", "As", "As", "As", "In", "In", "In", "In", "In", "In", "As", "As", "As", "As", "As", "As", "Al", "Al", "Al", "Al", "Al", "Al", "As", "As", "As", "As", "As", "As", "In", "In", "In", "In", "In", "In", "As", "As", "As", "As", "As", "As", "Al", "Al", "Al", "Al", "Al", "Al", "As", "As", "As", "As", "As", "As", "In", "In", "In", "In", "In", "In", "As", "As", "As", "As", "As", "As", "Al", "Al", "Al", "Al", "Al", "Al", "Al", "As", "As", "As", "As", "As", "As", "As", "Ta", "Ta", "Ta", "Ta", "Ta", "Ta", "Ta", "Ta", "Ta", "Ta", "Ta", "Ta", "C", "C", "C", "C", "C", "C", "C", "C", "C", "C", "C", "C", "Ta", "Ta", "Ta", "Ta", "Ta", "Ta", "Ta", "Ta", "Ta", "Ta", "Ta", "Ta", "Ta", "Ta", "Ta", "Ta", "Ta", "Ta", "Ta", "Ta", "Ta", "Ta", "Ta", "Ta", "C", "C", "C", "C", "C", "C", "C", "C", "C", "C", "C", "C", "Ta", "Ta", "Ta", "Ta", "Ta", "Ta", "Ta", "Ta", "Ta", "Ta", "Ta", "Ta"], "cartesian_positions_angstrom": [[-3.399, 4.092, -17.423], [-0.286, 4.09, -17.414], [-2.022, 6.886, -17.396], [-0.62, 9.631, -17.376], [-3.756, 9.636, -17.366], [-2.352, 12.406, -17.38], [-5.476, 12.416, -17.385], [1.097, 6.881, -17.36], [-5.142, 6.865, -17.345], [-6.867, 9.614, -17.341], [-4.094, 15.192, -17.332], [2.482, 9.618, -17.334], [-1.896, 5.021, -16.257], [-4.977, 5.047, -16.169], [1.183, 5.058, -16.18], [-2.24, 10.572, -16.173], [-3.978, 13.358, -16.165], [0.878, 10.574, -16.153], [-5.356, 10.572, -16.156], [-3.616, 7.783, -16.13], [-0.512, 7.799, -16.137], [-0.169, 2.267, -16.138], [-6.725, 7.777, -16.079], [2.601, 7.782, -16.082], [-0.698, 11.524, -15.003], [-3.856, 11.54, -14.974], [-0.449, 5.929, -14.969], [-3.442, 5.902, -14.94], [1.356, 3.216, -14.999], [-2.113, 8.794, -14.945], [-1.76, 3.252, -14.954], [2.717, 5.93, -14.898], [-5.192, 8.745, -14.867], [-2.452, 14.224, -14.881], [-0.021, 0.405, -14.848], [0.986, 8.74, -14.853], [-6.748, 9.973, -13.016], [2.518, 9.932, -12.998], [-4.857, 6.65, -12.969], [-0.685, 9.915, -12.991], [-3.628, 9.936, -12.986], [0.933, 6.6, -12.968], [-4.039, 14.955, -12.948], [-0.315, 4.273, -12.523], [-4.209, 4.234, -12.331], [-4.245, 12.528, -12.23], [0.049, 0.292, -11.531], [0.168, 8.295, -11.397], [-4.204, 8.284, -11.301], [-2.168, 4.192, -10.747], [1.927, 4.15, -10.782], [-2.124, 12.467, -10.73], [-2.009, 8.152, -10.22], [2.203, 8.352, -10.085], [-6.281, 8.338, -10.067], [-2.079, 10.476, -8.94], [2.084, 6.031, -8.886], [-2.111, 14.345, -8.848], [-2.083, 2.301, -8.83], [-6.241, 10.624, -8.833], [-2.1, 6.009, -8.788], [-0.03, 10.425, -7.268], [-4.19, 6.195, -7.234], [-4.133, 10.423, -7.272], [-4.176, 14.502, -7.241], [-0.004, 2.131, -7.232], [0.016, 6.192, -7.248], [0.0, 12.467, -5.901], [-4.156, 8.311, -5.901], [-4.156, 12.467, -5.901], [0.0, 0.0, -5.901], [0.0, 4.156, -5.901], [0.0, 8.311, -5.901], [-2.078, 12.467, -4.554], [-6.233, 8.311, -4.554], [-6.233, 12.467, -4.554], [2.078, 8.311, -4.554], [-2.078, 4.156, -4.554], [-2.078, 8.311, -4.554], [-2.078, 10.389, -2.951], [-6.233, 6.233, -2.951], [-6.233, 10.389, -2.951], [2.078, 6.233, -2.951], [2.078, 10.389, -2.951], [-2.078, 6.233, -2.951], [0.0, 10.389, -1.348], [-4.156, 6.233, -1.348], [-4.156, 10.389, -1.348], [-4.156, 14.545, -1.348], [0.0, 2.078, -1.348], [0.0, 6.233, -1.348], [0.0, 12.467, 0.0], [-4.156, 8.311, 0.0], [-4.156, 12.467, 0.0], [0.0, 0.0, 0.0], [0.0, 4.156, 0.0], [0.0, 8.311, 0.0], [-2.078, 12.467, 1.348], [-6.233, 8.311, 1.348], [-6.233, 12.467, 1.348], [2.078, 8.311, 1.348], [-2.078, 4.156, 1.348], [-2.078, 8.311, 1.348], [-2.078, 10.389, 2.951], [-6.233, 6.233, 2.951], [-6.233, 10.389, 2.951], [2.078, 6.233, 2.951], [2.078, 10.389, 2.951], [-2.078, 6.233, 2.951], [0.0, 10.389, 4.554], [-4.156, 6.233, 4.554], [-4.156, 10.389, 4.554], [-4.156, 14.545, 4.554], [0.0, 2.078, 4.554], [0.0, 6.233, 4.554], [0.0, 12.467, 5.901], [-4.156, 8.311, 5.901], [-4.156, 12.467, 5.901], [0.0, 0.0, 5.901], [0.0, 4.156, 5.901], [0.0, 8.311, 5.901], [-2.108, 12.554, 7.261], [-6.238, 8.302, 7.337], [-6.248, 12.42, 7.273], [2.088, 8.226, 7.177], [-2.069, 4.072, 7.214], [-2.103, 8.322, 7.25], [-2.221, 6.165, 8.733], [-1.96, 1.943, 8.759], [-2.081, 10.459, 8.797], [2.029, 6.223, 8.844], [-6.168, 10.389, 8.976], [-2.338, 14.559, 9.018], [-0.162, 6.286, 10.294], [0.092, 10.335, 10.242], [-4.254, 5.96, 10.397], [0.004, 1.96, 10.55], [-4.032, 10.286, 10.603], [-4.42, 14.104, 10.539], [-0.088, 4.184, 11.518], [-4.021, 8.06, 11.557], [-0.373, 8.364, 11.608], [-3.911, 3.936, 11.778], [-5.089, 14.641, 12.823], [-3.915, 11.234, 12.915], [0.042, 1.35, 12.989], [-1.902, 4.286, 13.133], [-2.217, 7.735, 13.184], [1.733, 4.158, 13.11], [-2.643, 13.482, 13.243], [1.374, 7.993, 13.173], [-5.665, 8.085, 13.289], [-0.975, 10.766, 13.28], [-0.553, 8.816, 15.044], [-3.748, 8.814, 15.122], [0.77, 11.615, 15.12], [-2.009, 6.052, 15.122], [-5.224, 6.091, 15.201], [1.278, 6.028, 15.116], [-0.216, 3.31, 15.06], [2.605, 8.84, 15.234], [-6.896, 8.881, 15.306], [-2.4, 11.648, 15.23], [-5.473, 11.594, 15.29], [-4.069, 14.369, 15.325], [0.919, 9.784, 16.34], [-3.601, 6.998, 16.359], [-0.458, 6.964, 16.294], [-2.216, 9.747, 16.342], [-0.828, 12.528, 16.389], [-1.85, 4.223, 16.381], [-6.719, 7.019, 16.483], [-5.334, 9.775, 16.451], [2.633, 7.024, 16.465], [-0.141, 1.509, 16.486], [1.254, 4.216, 16.445], [-3.982, 12.545, 16.501], [-2.072, 7.921, 17.558], [-3.493, 5.173, 17.59], [-0.699, 10.677, 17.571], [1.004, 7.946, 17.581], [-5.186, 7.937, 17.637], [-1.764, 2.414, 17.61], [-0.354, 5.184, 17.566], [-3.806, 10.669, 17.652], [-2.425, 13.459, 17.678], [-4.179, 16.243, 17.705], [-6.964, 10.73, 17.694], [-5.571, 13.479, 17.696], [-0.518, 8.872, 20.049], [1.21, 6.109, 20.064], [-5.362, 11.645, 20.09], [-3.627, 8.873, 20.066], [-1.9, 6.101, 20.036], [-0.17, 3.334, 20.067], [-6.745, 8.872, 20.098], [-5.017, 6.105, 20.075], [0.866, 11.642, 20.046], [2.596, 8.877, 20.07], [-3.982, 14.415, 20.102], [-2.244, 11.638, 20.072], [-2.123, 9.801, 21.3], [-0.404, 7.035, 21.29], [1.333, 4.264, 21.308], [-5.239, 9.802, 21.322], [-3.51, 7.032, 21.297], [-1.788, 4.266, 21.288], [-0.053, 1.497, 21.314], [-6.626, 7.033, 21.322], [-0.741, 12.575, 21.297], [0.982, 9.808, 21.293], [2.717, 7.036, 21.31], [-3.853, 12.568, 21.317], [-0.622, 10.738, 22.528], [1.106, 7.969, 22.528], [-5.473, 13.505, 22.542], [-3.738, 10.731, 22.549], [-2.008, 7.968, 22.53], [-0.282, 5.192, 22.528], [-6.863, 10.733, 22.556], [-5.124, 7.968, 22.555], [-3.391, 5.193, 22.518], [-1.665, 2.427, 22.533], [-4.09, 16.284, 22.557], [-2.35, 13.505, 22.54]]}}, {"contact_face": "(01-11)", "contact_strains_percent": [2.1, -3.4], "area_angstrom2": 51.8, "formula": "C16Al15As30In12Ta36", "electron_barrier_eV": 0.51, "hole_barrier_eV": 0.85, "interface_energy_J_per_m2": 1.62, "rough_electron_barriers_at_the_semiconductors_upper_and_lower_faces_from_the_field_in_its_middle_eV": [0.41, 0.61], "k_mesh": [6, 4, 1], "largest_force_eV_per_angstrom": 0.069, "relaxation_settled": true, "thickest_mixed_layer_angstrom": 0.0, "contact_atoms": 52, "contact_atoms_over_3.6_angstrom_from_the_semiconductors": 36, "structure_from_the_learned_potential": {"lattice_angstrom": [[4.156, 4.156, 0.0], [-8.311, 4.156, 0.0], [-1.068, -1.74, 41.712]], "species": ["Ta", "Ta", "Ta", "C", "C", "C", "Ta", "Ta", "Ta", "Ta", "Ta", "Ta", "C", "C", "Ta", "Ta", "Ta", "As", "As", "As", "Al", "Al", "Al", "As", "As", "As", "In", "In", "In", "As", "As", "As", "Al", "Al", "Al", "As", "As", "As", "In", "In", "In", "As", "As", "As", "Al", "Al", "Al", "As", "As", "As", "In", "In", "In", "As", "As", "As", "Al", "Al", "Al", "As", "As", "As", "In", "In", "In", "As", "As", "As", "Al", "Al", "Al", "As", "As", "As", "Ta", "Ta", "Ta", "C", "C", "Ta", "Ta", "Ta", "Ta", "Ta", "Ta", "C", "C", "C", "Ta", "Ta", "Ta", "Ta", "Ta", "Ta", "C", "C", "C", "Ta", "Ta", "Ta", "Ta", "Ta", "Ta", "C", "C", "C", "Ta", "Ta", "Ta"], "cartesian_positions_angstrom": [[-3.902, 3.471, -17.402], [-5.297, 6.239, -17.382], [1.645, 4.87, -17.355], [-3.261, 5.551, -17.227], [-1.874, 2.782, -17.216], [3.664, 4.159, -17.206], [-6.774, 3.481, -17.112], [-1.224, 4.85, -17.109], [0.163, 2.098, -17.105], [-3.378, 5.488, -15.052], [-1.975, 2.712, -15.032], [3.551, 4.057, -15.017], [-2.736, 7.58, -14.881], [-1.393, 4.799, -14.872], [-4.944, 2.723, -14.804], [-6.336, 5.448, -14.762], [0.578, 4.154, -14.708], [-0.062, 2.019, -13.246], [-4.807, 6.447, -12.933], [-3.375, 1.934, -12.869], [-4.176, 4.178, -12.085], [0.078, 4.036, -11.671], [-0.078, 0.122, -11.633], [-2.117, 4.21, -10.568], [-6.186, 4.137, -10.546], [2.069, 4.141, -10.26], [-2.073, 6.243, -8.904], [-2.121, 2.182, -8.848], [-6.194, 6.139, -8.81], [-4.185, 2.095, -7.252], [-4.112, 6.218, -7.245], [-0.01, 2.078, -7.27], [-4.156, 4.156, -5.901], [0.0, 0.0, -5.901], [0.0, 4.156, -5.901], [-6.233, 4.156, -4.554], [2.078, 4.156, -4.554], [-2.078, 4.156, -4.554], [-2.078, 6.233, -2.951], [-6.233, 6.233, -2.951], [-2.078, 2.078, -2.951], [-4.156, 2.078, -1.348], [-4.156, 6.233, -1.348], [0.0, 2.078, -1.348], [-4.156, 4.156, 0.0], [0.0, 0.0, 0.0], [0.0, 4.156, 0.0], [-6.233, 4.156, 1.348], [2.078, 4.156, 1.348], [-2.078, 4.156, 1.348], [-2.078, 6.233, 2.951], [-6.233, 6.233, 2.951], [-2.078, 2.078, 2.951], [-4.156, 2.078, 4.554], [-4.156, 6.233, 4.554], [0.0, 2.078, 4.554], [-4.156, 4.156, 5.901], [0.0, 0.0, 5.901], [0.0, 4.156, 5.901], [-6.231, 4.075, 7.253], [2.082, 4.154, 7.28], [-2.086, 4.22, 7.24], [-6.191, 6.157, 8.796], [-2.125, 2.152, 8.799], [-2.083, 6.216, 8.966], [0.002, 2.101, 10.309], [-4.107, 2.147, 10.535], [-4.21, 6.093, 10.541], [3.913, 4.153, 11.547], [0.232, 4.152, 11.675], [-4.156, 4.1, 12.132], [-6.713, 4.466, 13.018], [-1.701, 3.758, 13.049], [2.183, 4.215, 13.322], [0.06, 4.856, 14.844], [1.523, 2.127, 14.908], [-5.409, 3.474, 14.962], [-3.482, 2.702, 15.036], [-4.805, 5.536, 15.052], [-1.455, 2.053, 15.112], [-4.186, 7.57, 15.168], [-2.83, 4.802, 15.206], [-3.564, 2.636, 17.241], [1.969, 4.031, 17.236], [-4.963, 5.443, 17.265], [-1.542, 1.964, 17.334], [-4.306, 7.507, 17.35], [-2.927, 4.723, 17.379], [-0.881, 4.036, 17.493], [0.479, 1.257, 17.502], [-2.276, 6.807, 17.544], [-3.106, 4.641, 19.578], [-4.493, 7.422, 19.573], [-1.719, 1.873, 19.559], [-2.462, 6.731, 19.743], [0.307, 1.192, 19.731], [-1.072, 3.954, 19.729], [-0.428, 6.038, 19.907], [-5.975, 4.662, 19.913], [0.958, 3.272, 19.894], [-2.662, 6.652, 21.94], [0.105, 1.115, 21.949], [-1.272, 3.877, 21.939], [-6.177, 4.581, 22.116], [0.753, 3.192, 22.119], [-0.63, 5.962, 22.107], [-4.139, 3.897, 22.272], [-5.531, 6.666, 22.283], [1.402, 5.275, 22.277]]}, "structure_relaxed_in_r2scan": {"lattice_angstrom": [[4.156, 4.156, 0.0], [-8.311, 4.156, 0.0], [-1.072, -1.868, 41.675]], "species": ["Ta", "Ta", "Ta", "C", "C", "C", "Ta", "Ta", "Ta", "Ta", "Ta", "Ta", "C", "C", "Ta", "Ta", "Ta", "As", "As", "As", "Al", "Al", "Al", "As", "As", "As", "In", "In", "In", "As", "As", "As", "Al", "Al", "Al", "As", "As", "As", "In", "In", "In", "As", "As", "As", "Al", "Al", "Al", "As", "As", "As", "In", "In", "In", "As", "As", "As", "Al", "Al", "Al", "As", "As", "As", "In", "In", "In", "As", "As", "As", "Al", "Al", "Al", "As", "As", "As", "Ta", "Ta", "Ta", "C", "C", "Ta", "Ta", "Ta", "Ta", "Ta", "Ta", "C", "C", "C", "Ta", "Ta", "Ta", "Ta", "Ta", "Ta", "C", "C", "C", "Ta", "Ta", "Ta", "Ta", "Ta", "Ta", "C", "C", "C", "Ta", "Ta", "Ta"], "cartesian_positions_angstrom": [[-3.889, 3.508, -17.386], [-5.282, 6.291, -17.371], [1.663, 4.92, -17.362], [-3.244, 5.589, -17.216], [-1.846, 2.83, -17.207], [3.681, 4.205, -17.202], [-6.765, 3.51, -17.074], [-1.194, 4.898, -17.078], [0.191, 2.134, -17.101], [-3.382, 5.469, -15.022], [-1.963, 2.741, -15.022], [3.546, 4.103, -15.022], [-2.721, 7.563, -14.861], [-1.388, 4.814, -14.853], [-4.917, 2.727, -14.769], [-6.283, 5.428, -14.764], [0.612, 4.072, -14.706], [-0.053, 1.951, -13.276], [-4.764, 6.469, -12.937], [-3.316, 1.89, -12.857], [-4.246, 4.151, -12.198], [0.044, 3.998, -11.704], [-0.088, 0.115, -11.587], [-2.171, 4.182, -10.613], [-6.184, 4.14, -10.531], [2.026, 4.121, -10.24], [-2.075, 6.21, -8.93], [-2.131, 2.185, -8.855], [-6.2, 6.126, -8.782], [-4.195, 2.09, -7.25], [-4.105, 6.219, -7.239], [-0.025, 2.075, -7.258], [-4.156, 4.156, -5.901], [0.0, 0.0, -5.901], [0.0, 4.156, -5.901], [-6.233, 4.156, -4.554], [2.078, 4.156, -4.554], [-2.078, 4.156, -4.554], [-2.078, 6.233, -2.951], [-6.233, 6.233, -2.951], [-2.078, 2.078, -2.951], [-4.156, 2.078, -1.348], [-4.156, 6.233, -1.348], [0.0, 2.078, -1.348], [-4.156, 4.156, 0.0], [0.0, 0.0, 0.0], [0.0, 4.156, 0.0], [-6.233, 4.156, 1.348], [2.078, 4.156, 1.348], [-2.078, 4.156, 1.348], [-2.078, 6.233, 2.951], [-6.233, 6.233, 2.951], [-2.078, 2.078, 2.951], [-4.156, 2.078, 4.554], [-4.156, 6.233, 4.554], [0.0, 2.078, 4.554], [-4.156, 4.156, 5.901], [0.0, 0.0, 5.901], [0.0, 4.156, 5.901], [-6.231, 4.088, 7.252], [2.085, 4.174, 7.27], [-2.084, 4.235, 7.235], [-6.162, 6.178, 8.79], [-2.135, 2.172, 8.802], [-2.075, 6.225, 8.972], [0.018, 2.155, 10.283], [-4.114, 2.212, 10.552], [-4.195, 6.104, 10.559], [3.945, 4.194, 11.505], [0.206, 4.202, 11.674], [-4.182, 4.141, 12.244], [-6.78, 4.607, 13.091], [-1.712, 3.765, 13.041], [2.209, 4.274, 13.285], [-0.0, 4.886, 14.803], [1.518, 2.33, 14.935], [-5.414, 3.481, 14.956], [-3.485, 2.724, 15.015], [-4.8, 5.556, 15.009], [-1.459, 1.992, 15.085], [-4.162, 7.57, 15.155], [-2.83, 4.851, 15.172], [-3.561, 2.632, 17.205], [1.957, 4.008, 17.257], [-4.976, 5.425, 17.236], [-1.552, 1.937, 17.312], [-4.316, 7.495, 17.344], [-2.931, 4.716, 17.359], [-0.885, 4.001, 17.46], [0.471, 1.242, 17.504], [-2.278, 6.798, 17.533], [-3.104, 4.611, 19.553], [-4.486, 7.384, 19.566], [-1.713, 1.849, 19.544], [-2.461, 6.691, 19.727], [0.308, 1.155, 19.713], [-1.072, 3.921, 19.706], [-0.426, 5.99, 19.88], [-5.97, 4.613, 19.908], [0.96, 3.226, 19.885], [-2.656, 6.593, 21.93], [0.109, 1.057, 21.929], [-1.268, 3.823, 21.911], [-6.167, 4.518, 22.094], [0.762, 3.132, 22.097], [-0.62, 5.904, 22.086], [-4.133, 3.824, 22.261], [-5.526, 6.599, 22.272], [1.408, 5.213, 22.249]]}}], "notes_on_the_results": {"notes": ["in cells 1, 2 and 3 the two interfaces together are rich in the semiconductor's anions, as the search could choose among a face's endings and add atoms; a real contact with fewer to draw on could have another barrier", "the chemical potentials given are in the middle of the range that the two crystals allow; the search could add or remove atoms at those, as if from a reservoir, and the interface energy includes what that gained; had the two crystals been their only source, with pure elements left over, the same cells would give about 2.0 J/m², or less if those elements reacted in turn"]}, "run_times": ["structure search with the learned potential PET-MAD, 8 runs (109 to 225 atoms): 319 to 872 s each on 16 vCPUs (AMD EPYC, Intel Xeon).", "r²SCAN relaxation in our DFT code, 2 runs (109 to 112 atoms): 167 to 169 s each on 16 vCPUs (AMD EPYC).", "r²SCAN single point in our DFT code (112 atoms): 785 s on 16 vCPUs (AMD EPYC).", "r²SCAN relaxation in our DFT code (225 atoms): 872 s on 60 vCPUs (AMD EPYC).", "r²SCAN single point in our DFT code (225 atoms): 239 s on 60 vCPUs (AMD EPYC).", "r²SCAN single point in our DFT code (109 atoms): 187 s on 16 vCPUs (AMD EPYC)."]}